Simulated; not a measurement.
{"step": "(CH3)2NNH2* → CH3N(CH2)NH2* + H*", "face": "Ni(111)", "about": "Part of a network of reactions for the thermal atomic layer deposition of Ni on itself. The slab was cut from the crystal at rev-vdW-DF2's lattice (a = 3.497 Å), and is 6.1 Å thick, with its lowest 50% of atoms held. It's a magnet in rev-vdW-DF2, with up to 0.7 μB on an atom, and the learned potentials that proposed its structures take no spin. In rev-vdW-DF2's tests of this slab with Cl, CO and an adatom, a finer k-mesh than the energies' moved an energy of adsorption by up to 0.01 eV (0.8%), a wider cell (where the site was the same) by 0.007 eV (0.4%), and more held layers by 0.01 eV (0.6%), where the percentages are of those energies' mean size. r²SCAN+rVV10 makes the clean slab a stronger magnet than rev-vdW-DF2 does (0.81 μB an atom against 0.65), and can stand apart on it: counted from CH₄ and H₂, it puts a C atom 0.48 eV higher, against at most 0.13 on the pure metals without spin.", "method": "Plane-wave PAW DFT in our DFT code. rev-vdW-DF2 made the structures and vibrations, from starts that learned potentials proposed, and r²SCAN+rVV10, optB88-vdW and RPBE are single points on those structures. optB88-vdW is close kin to rev-vdW-DF2, so their agreement shows little, and RPBE has no dispersion, so it binds large fragments too weakly. A star marks what is adsorbed. Each fragment is alone in its cell on a clean face, where a film that grows is crowded and rough. Energies are electronic, with no zero-point energy unless they say so. The slab is Ni64, with its lowest 32 atoms held, in a cell of 0.85 nm² by 22.5 Å, with a dipole correction. Its k-mesh is 2×2 shifted for structures and 3×3 shifted for energies, which are extrapolated from a Gaussian smearing of 0.2 eV. Each energy had a search for lower electronic states. rev-vdW-DF2's also tested for a magnet, and the other methods have spin only where it found one. Wavenumbers are with the slab held still, so by the reduced mass the stretch of a bond to one of its atoms is too low, by up to about half where that atom is much the lighter. Reactants and products are each at their lowest found, and apart, from runs that aren't among those timed here. Free molecules and solids were relaxed in rev-vdW-DF2 too, in cells and meshes of their own, and each method has one cutoff for them and the slab. Atoms count as bonded within 1.22 times the sum of their covalent radii plus 0.1 Å, and hollows of different stacking aren't told apart.", "search": "The learned potential PET-MAD began 18 scans and 40 guesses with the bonds half made, and refined the lowest, which it also tried at 24 other places. Another learned potential climbed from 32 copies of the lowest tops. DFT tried 4 of the lowest paths, and a lower one may exist. Moves between sites and conformers are taken to be faster than the step. One calculator jumped between all these structures, which is the likely cause of any warning on its trajectory's energy.", "known_errors": ["Against 15 barriers of small molecules on Ru, Rh, Ir and NiAl, derived from measurements (three are those of functionals that match molecular beams, one of them RPBE), the mean absolute error was 0.41 eV (46% of the mean size) in rev-vdW-DF2, 0.50 (55%) in r²SCAN+rVV10, 0.35 (39%) in optB88-vdW and 0.16 (18%) in RPBE. On average rev-vdW-DF2 put the 7 from the gas 0.56 eV (77%) too low, the 5 splittings on the surface 0.29 eV (31%) too low and the 3 recombinations 0.28 eV (22%) too high. In rev-vdW-DF2, 29 differences between them of over 0.2 eV (0.87 on average) were 58% off, and 86% had the right sign. So rev-vdW-DF2 missed our pass mark (0.2 eV and 25%, with differences under 50% off and 85% right in sign). RPBE met it. Trends between faces are barely tested. No measured case had a halogen, a precursor or a large ligand, or was on Mo or a silicide.", "A random 162 steps were searched again on PET-MAD alone, about three times as hard and from another seed. In rev-vdW-DF2 its top was over 0.1 eV lower (about 14% of a typical barrier) in 24, and that much higher in 11. Only 10 of the lower ones were converged saddles that lead to the products, and those were at most 0.5 eV lower.", "As a test of the program alone, VASP made r²SCAN+rVV10 single points on the same structures for 1099 steps of smaller fragments without spin. Its barriers differed from our DFT code's by a mean 0.004 eV (0.6% of their mean size), and by at most 0.03."], "outcome": "The top is a saddle that was converged on DFT's forces, with a negative curvature along its mode. DFT relaxations from its two sides gave the structures before and after it. Those could stop at 0.05 eV/Å, so either may be a shelf and no true minimum.", "top_above_the_reactants_eV": {"rev-vdW-DF2": 0.77, "r²SCAN+rVV10": 0.9, "optB88-vdW": 0.85, "RPBE": 0.79, "range": "0.13 eV, 16% of their mean size (0.13 eV without RPBE)"}, "top_above_the_free_molecule_eV": {"rev-vdW-DF2": -0.65, "r²SCAN+rVV10": -0.74, "optB88-vdW": -0.62, "RPBE": 0.62, "range": "1.36 eV, 207% of their mean size (0.12 eV without RPBE)", "signs": "differ, but only by RPBE's"}, "reaction_energy_eV": {"rev-vdW-DF2": -0.1, "r²SCAN+rVV10": -0.17, "optB88-vdW": -0.01, "RPBE": 0.12, "range": "0.29 eV, of values near zero (0.16 eV without RPBE)", "signs": "differ, but only by RPBE's"}, "rates": {"about": "By transition-state theory, at kT/h over the highest in free energy of the top and the two sides, with no tunnelling, diffusion or count of equivalent paths. Where two fragments meet, a constant is per site, and is to be multiplied by both coverages. The adsorbate's atoms vibrate harmonically on a rigid slab, with imaginary modes and those under 50 cm⁻¹ raised to that, which understates the entropy of what is loosely bound.", "°C": [200, 300, 400], "forward": {"rev-vdW-DF2_zero_point_change_to_the_top_eV": -0.19, "rev-vdW-DF2_prefactor_over_the_top_at_300_°C_per_s": "7.0e+12", "log10_rate_constant_per_s": {"rev-vdW-DF2": [6.6, 7.7, 8.6], "r²SCAN+rVV10": [5.2, 6.6, 7.6], "optB88-vdW": [5.7, 7.0, 8.0], "RPBE": [6.3, 7.5, 8.4], "range": [1.4, 1.1, 1.0], "range_without_RPBE": [1.4, 1.1, 1.0]}}, "backward": {"rev-vdW-DF2_zero_point_change_to_the_top_eV": -0.04, "rev-vdW-DF2_prefactor_over_the_top_at_300_°C_per_s": "3.5e+13", "log10_rate_constant_per_s": {"rev-vdW-DF2": [4.6, 6.3, 7.4], "r²SCAN+rVV10": [2.5, 4.5, 5.9], "optB88-vdW": [4.8, 6.4, 7.5], "RPBE": [6.8, 8.0, 8.9], "range": [4.3, 3.5, 3.0], "range_without_RPBE": [2.3, 1.9, 1.6]}}, "from_the_gas": {"about": "Of an ideal gas that is trapped at every collision, and then either leaves or takes this step, on 15 sites a nm².", "collisions_per_site_and_s_at_10_Pa": [10000.0, 9500.0, 8700.0], "log10_chance_per_collision": {"rev-vdW-DF2": [0.0, 0.0, 0.0], "r²SCAN+rVV10": [0.0, 0.0, 0.0], "optB88-vdW": [0.0, 0.0, -0.1], "RPBE": [-10.5, -9.4, -8.6], "range": [10.5, 9.4, 8.6], "range_without_RPBE": [0.0, 0.0, 0.1]}}}, "in_rev-vdW-DF2": {"apart": {"(CH3)2NNH2*": "N to 1 Ni (×2)", "CH3N(CH2)NH2*": "C to 1 Ni; N to 1 Ni (×2)", "H*": "H to 3 Ni"}, "along_the_path": {"before": {"eV_against_the_top_on_the_structures_mesh": -0.64, "parting_C1–H3_Å": 1.12, "bonded": "N to 1 Ni"}, "top": {"eV_against_the_top_on_the_structures_mesh": 0.0, "parting_C1–H3_Å": 1.57, "bonded": "C to 1 Ni; H to 1 Ni; N to 1 Ni"}, "after": {"eV_against_the_top_on_the_structures_mesh": -0.46, "parting_C1–H3_Å": 2.45, "bonded": "C to 1 Ni; H to 3 Ni; N to 1 Ni"}}, "at_the_top": {"bonds_to_the_slab_Å": {"C1–Ni(s)": [2.24], "H3–Ni(s)": [1.59], "N10–Ni(s)": [2.04]}, "own_bonds_Å": {"C1–N5": 1.41, "N5–C6": 1.45, "N5–N10": 1.45}, "bader_charge_e": 0.08, "bader_charges_e": {"C1": 0.25, "N5": -0.7, "C6": 0.32, "N10": -0.67}, "work_function_eV": {"clean": 5.33, "with_it": 3.81}, "d_band_centre_of_the_bonded_atoms_when_clean_eV": -1.46, "moment_of_the_cell_μB": {"clean": 41.45, "with_it": 40.61}, "largest_move_of_a_slab_atom_Å": 0.14, "wavenumbers_cm-1": "898i 85 89 114 150 219 240 316 391 421 461 536 620 686 794 968 994 1067 1081 1099 1126 1239 1355 1377 1394 1416 1427 1542 1564 2681 2963 2980 3047 3066 3272 3364", "structure_Å": "C1 0.00 0.00 2.36; H2 -0.06 -0.94 2.91; H3 -0.81 -0.62 1.16; H4 1.04 0.34 2.28; N5 -0.85 0.97 2.92; C6 -2.22 0.55 3.15; H7 -2.75 0.37 2.18; H8 -2.21 -0.37 3.74; H9 -2.77 1.33 3.71; N10 -0.82 2.21 2.17; H11 0.11 2.64 2.32; H12 -1.51 2.85 2.58; Ni(s) 0.24 -0.01 0.14; Ni(s) -1.03 2.18 0.14"}}, "notes": ["No barrier was sought between the gas and its adsorbed state."], "run_times": ["a search for a fragment's poses with the learned potential PET-MAD (76 atoms): 524 s on 16 vCPUs (Intel Xeon).", "a search for a step's saddles with the learned potential PET-MAD (76 atoms): 842 s on 16 vCPUs (AMD EPYC).", "rev-vdW-DF2 search for a saddle and its ends in our DFT code, with the learned potential PET-MAD choosing the steps, 2 runs (76 atoms): 520 to 3,127 s each on 16 vCPUs (AMD EPYC, Intel Xeon).", "rev-vdW-DF2 relaxation of a slab in our DFT code (64 atoms): 78 s on 16 vCPUs (AMD EPYC).", "rev-vdW-DF2 single point on a slab in our DFT code, with a search for lower electronic states, 3 runs (64 to 76 atoms): 145 to 171 s each on 16 vCPUs (AMD EPYC, Intel Xeon).", "r²SCAN+rVV10 single point on a slab in our DFT code, with a search for lower electronic states, 2 runs (64 to 76 atoms): 507 to 550 s each on 16 vCPUs (AMD EPYC, Intel Xeon).", "optB88-vdW single point on a slab in our DFT code, with a search for lower electronic states, 2 runs (64 to 76 atoms): 151 to 158 s each on 16 vCPUs (AMD EPYC).", "RPBE single point on a slab in our DFT code, with a search for lower electronic states, 2 runs (64 to 76 atoms): 124 to 316 s each on 16 vCPUs (AMD EPYC, Intel Xeon).", "searches for saddles and their ends with a learned potential, and not DFT (76 atoms): 16 s on one shared H100.", "rev-vdW-DF2 force constants of an adsorbate by finite differences in our DFT code, 2 runs (76 atoms): 989 to 1,437 s each on 16 vCPUs (Intel Xeon)."]}